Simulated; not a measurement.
{"formula": "Cu6Zn6Sn", "space_group": "Immm", "property": "Mössbauer parameters", "of": {"nucleus": "119Sn"}, "method": {"name": "r²SCAN", "program": "dft", "known_error": "In our tests its isomer shifts missed 27 measured ones by 0.12 mm/s on average, and its splittings were typically a quarter off, and too large for tin(II)."}, "notes": ["The parameters are for atoms at rest. Velocities are for the γ ray of 23.87 keV. The splitting has the sign of eQVzz, for the excited level's tabulated quadrupole moment Q of −132 mb (Stone, IAEA, INDC(NDS)-0833, 2021).", "The isomer shift is against CaSnO₃ or SnO₂, from the density at the nucleus by a straight line that is fitted to the measured shifts of 27 sites. How well it ranks similar crystals hasn't been tested.", "Spin–orbit coupling is left out, which can move the gradients at and beside Sn. In our tests it moved some heavy elements' by next to nothing, and Bi's in Bi₂Se₃ by over half.", "The remaining notes are on the crystal's structure and ground state.", "r²SCAN puts grey tin, the reference for Sn, about 0.1 eV per atom too far below white tin, the metal (against the real difference in Mehl et al., arXiv:2010.07168). So a metal's formation energy can be about 0.1 eV too high for each Sn atom, as our fit to measured intermetallics also finds, with a wide scatter. That changes its energy above the hull only where elemental Sn is a competing phase."], "values": {"sites": {"Sn": {"isomer_shift_mm_per_s": 2.44, "quadrupole_splitting_mm_per_s": -0.22, "Vzz_1e21_V_per_m2": 2.66, "asymmetry": 0.27, "Vzz_axis": "along c (towards a neighbouring Zn)"}}}, "structure": {"cell": {"a": 4.92, "b": 8.452, "c": 8.627}, "sites": [["Cu", "4g", 0, 0.2317, 0], ["Cu", "8k", 0.25, 0.25, 0.25], ["Zn", "4h", 0, 0.1556, 0.5], ["Zn", "4i", 0, 0, 0.2058], ["Zn", "4j", 0.5, 0, 0.3512], ["Sn", "2b", 0, 0.5, 0.5]], "relaxed_in": "r²SCAN", "starting_structure": "a calculated one from the Alexandria database"}, "ground_state": {"method": "r²SCAN", "program": "dft", "energy_above_hull_meV_per_atom": 77, "magnetic_order": "none"}, "notes_on_the_results": {"notes": ["At Sn, a coarser mesh of k-points changes the quadrupole splitting by 0.02 mm/s.", "By Löwdin's projections, Sn's valence shell holds 1.82 s and 3.52 p electrons, of which the p orbital along the axis of Vzz holds 1.17 electrons, and the two across it 1.18 each on average. These counts move charge from anions to cations, so they compare only between sites with like neighbours, and to about 0.03 electron. In our tests an imbalance of under 0.2 electron followed the gradient poorly. In a few test crystals an s electron was worth about +3.6 mm/s of shift, and a p electron −0.4."]}, "run_times": {"this_property": ["r²SCAN single point with electric field gradients, 2 runs (13 atoms): 14 s (500 k-points) and 38 s (1,215 k-points) on 16 vCPUs.", "r²SCAN single point (13 atoms, 500 k-points): 38 s on 16 vCPUs (Intel Xeon).", "Together these used 24 vCPU-minutes."]}}